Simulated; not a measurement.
{"formula": "CdCrO4", "space_group": "C2/m", "property": "relaxed structure and formation energy", "method": {"name": "r²SCAN", "program": "dft", "known_error": "On oxides and halides in our tests, it missed measured formation enthalpies by 0.07 eV per atom and volumes by 1% on average. Its competing phases and elements may have used any of our builds. Put on one zero, their energies agreed within 0.13 meV per atom in nine of ten, but about one magnetic run in fifty ended in another state."}, "notes": ["A learned potential took the relaxation's first steps, and DFT finished it. No distortion of lower symmetry was looked for, except any that an order of spins or orbitals brings, so the crystal may be unstable against one.", "The hull is built from a list of measured and predicted phases of these elements, in the same method. Most of those were relaxed by a learned potential and then loosely by DFT, which in a few left the potential's cell as it was.", "In our tests the cohesive energies of 22 transition metals missed by 0.4 eV per atom on average, and a compound carries its elements' errors in proportion.", "A label such as Cd1 counts that element's sites, in the structure's order.", "The formation energy is relative to hcp Cd, antiferromagnetic bcc Cr and O₂ molecules.", "A real form can lie above another if it is made at high pressure or temperature. DFT can also misrank two forms, as r²SCAN puts rutile above anatase, and hcp Co above bcc.", "In a chromate or an alkali metal's vanadate, the gap in r²SCAN can be too wide, as four were by 15 to 23% in our tests."], "structure": {"cell": {"a": 10.423, "b": 9.696, "c": 7.078, "beta": 101.68}, "sites": [["Cd", "4g", 0, 0.1871, 0], ["Cd", "4i", 0.2115, 0, 0.3721], ["Cr", "4h", 0, 0.2547, 0.5], ["Cr", "4i", 0.2731, 0, 0.915], ["O", "4i", 0.1455, 0, 0.0373], ["O", "4i", 0.214, 0, 0.6859], ["O", "8j", 0.0448, 0.1583, 0.328], ["O", "8j", 0.1231, 0.3483, 0.5997], ["O", "8j", 0.1421, 0.3619, 0.0243]], "relaxed_in": "r²SCAN", "before_relaxation": {"source": "a calculated one from the Materials Project", "space_group": "C2/m", "cell": {"a": 10.438, "b": 9.727, "c": 7.096, "beta": 101.66}, "sites": [["Cd", "4g", 0, 0.1868, 0], ["Cd", "4i", 0.2109, 0, 0.3739], ["Cr", "4h", 0, 0.2551, 0.5], ["Cr", "4i", 0.2737, 0, 0.9178], ["O", "4i", 0.1454, 0, 0.0389], ["O", "4i", 0.2148, 0, 0.6881], ["O", "8j", 0.0445, 0.1586, 0.3279], ["O", "8j", 0.1236, 0.3488, 0.5998], ["O", "8j", 0.1414, 0.3616, 0.0205]]}}, "values": {"formation_energy_eV_per_atom": -1.696, "energy_above_hull_meV_per_atom": 15, "cohesive_energy_eV_per_atom": 4.35, "band_gap_eV": 2.68, "gap_is_direct": false, "least_direct_gap_eV": 2.74, "density_g_per_cm3": 4.33, "volume_Å3_per_atom": 14.59, "magnetic_order": "none", "dimensions_of_bonding": 3, "is_polar": false, "nearest_neighbours_Å": {"Cr–O": 1.61, "Cd–O": 2.22}, "neighbours": {"Cd1 and Cd2": "6 O at 2.22 to 2.34 Å [CdO₆ octahedron, angles 78 to 100°]", "Cr1 and Cr2": "4 O at 1.61 to 1.73 Å [CrO₄ tetrahedron]", "O1": "1 Cr at 1.73 Å and 3 Cd (1 at 2.33 and 2 at 2.34 Å)", "O2, O4 and O5": "1 Cr at 1.61 Å and 1 Cd at 2.22 to 2.24 Å (Cr–O–Cd 159 to 166°)", "O3": "1 Cr at 1.67 Å and 2 Cd at 2.29 Å"}, "shortest_distances_of_other_pairs_Å": {"Cd–Cr": 3.42, "Cd–Cd": 3.57}, "lowest_mixture_of_other_formulas": [{"formula": "Cd2Cr2O7", "space_group": "P-1", "share_of_atoms": 0.917, "formation_energy_eV_per_atom": -1.745, "structure_is_by_analogy": true}, {"formula": "O2", "space_group": "C2/m", "share_of_atoms": 0.083, "formation_energy_eV_per_atom": -0.028, "structure_is_from": "the Materials Project"}], "energy_above_that_mixture_meV_per_atom": -94}, "measured": ["Measured at an unlisted temperature: a = 10.397 Å, b = 9.675 Å, c = 7.064 Å and β = 101.52° (Muller et al., Zeitschrift für Kristallographie 130, 112, 1969; COD 1008085). The relaxed volume is 0.6% larger. Only the cell is compared, since that entry's coordinates are uncertain.", "Measured on CdCrO4 (orthorhombic, Cmcm): density 4.5 g/cm³ (298 K).", "Measured: volume 14.51 Å³/atom (diffraction)."], "notes_on_the_results": {"notes": ["Through its 6 O, Cd1 shares edges with 3 Cd, and corners with 6 Cr. Through its 6 O, Cd2 shares edges with 2 Cd, and corners with 6 Cr. Through its 4 O, each Cr shares corners with 6 Cd.", "The crystal lies 15 meV per atom above another structure of this formula, one from the Materials Project in space group Cmcm. That structure has a formation energy of −1.711 eV per atom and 14.3 Å³ per atom, and is listed with 12 atoms in its primitive cell. On its own mesh of k-points, that structure's gap is 2.5 eV in r²SCAN. The Materials Project or the COD lists a sample in that space group.", "The relaxed crystal is itself among the listed phases, one from the Materials Project, and the Materials Project or the COD lists a sample in its space group.", "No moments survive from a start with parallel spins.", "The band gap is indirect, from the zone-boundary point k = (1, 0, −0.5) to Γ. The least direct gap lies at the zone-boundary point k = (1, 0, −0.5). Here k is in the reciprocal axes of the conventional cell."]}, "run_times": {"relaxation_and_ground_state": ["The learned potential PET-OMat, first guess at the structure, which DFT may not use (24 atoms): 13 s on 4 vCPUs (AMD EPYC).", "r²SCAN single point, 2 runs (24 atoms): 9 s (30 k-points, spin-polarised) and 12 s (120 k-points) on 16 vCPUs (AMD EPYC).", "r²SCAN relaxation (24 atoms, 30 k-points, 6 steps): 12 s on 16 vCPUs (AMD EPYC).", "r²SCAN single point with band energies (24 atoms, 30 k-points, bands at 63 k-points): 12 s on 16 vCPUs (AMD EPYC).", "r²SCAN single point with band energies (24 atoms, 30 k-points, bands at 10 k-points): 21 s on 4 vCPUs (AMD EPYC).", "Together these used 14 vCPU-minutes."]}}